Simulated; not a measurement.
{"series": "The residual resistivity of metals with Ge on sites of the host, about 6 for each 100 of all the crystal's sites", "what_changes": "the host", "about": "These values are gathered from the members' own records, and the series may have further members that aren't given here. A pair of members is compared in the methods that have both. The methods disagree on it if two put it in opposite orders, each by more than any stated margin, and it's otherwise too close to tell if one is within that margin. Signs are counted likewise. A percentage is null where the mean size is within the margin. Agreement between methods doesn't show that they're right.", "quantities": [{"quantity": "the residual resistivity, in µΩ·cm", "methods_and_checks": ["The Kubo–Greenwood formula on plane-wave DFT in VASP, with our own extrapolation from an added scattering rate η to none, in three random supercells of about 200 sites, with their atoms at rest after relaxations by a learned potential and then PBEsol. The cells' scatter leaves a value unsure by several per cent or more, in all the methods alike, so close members' order is unsure. We didn't calculate whether a crystal would hold so much disorder. We compared about 680 of our results with about 3 defects for each 100 sites, in PBEsol, with the dilute limit by another method and program, which they needn't match exactly. In hosts with ample carriers, about 530 defects with no spin gave a median of 0.99 times that limit, with four fifths between 0.78 and 1.22 times, and all between 0.3 and 2.5. Another 70 weak scatterers, whose limit is under 5 µΩ·cm, gave 0.8 to 2.3 times, and 34 that were run with spin 0.2 to 1.9. In semimetals and other hosts with few carriers, 46 gave 0.1 to 3.3 times. That leaves out the cases that we call unresolved and ten whose guests lay in another place, and no larger amount was compared. The functionals share these errors, so their spread is no bound on them. This method narrowly passed its lab check on crystals. r²SCAN (or PBEsol, for three with moments) was off by a factor of 1.32 on average, where our limit for passing is 1.35, against the measured residual resistivities of 21 crystals with 2 to 26% of vacancies or solutes. It gave 0.6 to 1.3 times the measured value, but 3.5 times for one nitride whose perfect crystal is unstable. It put in the right order all ten pairs that differ only in amount, and whose measured values differ by over 20%. None had interstitials or exchanged atoms, and none was of NiAl, TiN, Ru, Mo, Rh or Ir."], "members": [{"member": "Cu (fcc), with 5.8 for each 100 of all its sites", "r²SCAN": 14.9, "PBEsol": 14.3, "LDA": 14.3}, {"member": "Al (fcc), with 5.8 for each 100 of all its sites", "r²SCAN": 4.2, "PBEsol": 3.7, "LDA": 3.7}, {"member": "Ir (fcc), with 5.8 for each 100 of all its sites", "r²SCAN": 25.6, "PBEsol": 25.4, "LDA": 25.2}, {"member": "Mo (bcc), with 6.0 for each 100 of all its sites", "r²SCAN": 45.8, "PBEsol": 44.3, "LDA": 43.9}, {"member": "Rh (fcc), with 5.8 for each 100 of all its sites", "r²SCAN": 21.0, "PBEsol": 21.2, "LDA": 21.1}, {"member": "Ru (hcp), with 6.2 for each 100 of all its sites", "r²SCAN": 50.4, "PBEsol": 50.5, "LDA": 49.8}, {"member": "Ta (bcc), with 6.0 for each 100 of all its sites", "r²SCAN": 35.4, "PBEsol": 34.2, "LDA": 33.5}, {"member": "W (bcc), with 6.0 for each 100 of all its sites", "note": "Spin–orbit coupling, which these values lack, raised the resistivity of a lone defect of their sort by 50% in our other runs.", "r²SCAN": 76.0, "PBEsol": 66.8, "LDA": 61.8}], "agreement": {"margin": 2.0, "all methods": {"on_each_member's_sign": {"agree": 8, "disagree": 0}, "on_each_pair's_order": {"agree": 28, "disagree": 0}}, "PBEsol against r²SCAN": {"on_each_member's_sign": {"agree": 8, "disagree": 0}, "on_each_pair's_order": {"agree": 28, "disagree": 0}, "mean_difference": -1.61, "mean_absolute_difference_as_percent_of_the_mean_size": 4.9, "mean_absolute_difference_in_changes_between_members_as_percent_of_their_mean_size": 10.1}, "LDA against r²SCAN": {"on_each_member's_sign": {"agree": 8, "disagree": 0}, "on_each_pair's_order": {"agree": 28, "disagree": 0}, "mean_difference": -2.5, "mean_absolute_difference_as_percent_of_the_mean_size": 7.4, "mean_absolute_difference_in_changes_between_members_as_percent_of_their_mean_size": 14.6}}}]}